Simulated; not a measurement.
{"step": "CH3CH2CH* → CH3CH2C* + H*", "face": "Rh(100)", "about": "Part of a network of reactions for the thermal atomic layer deposition of Rh on itself. The slab was cut from the crystal at rev-vdW-DF2's lattice (a = 3.811 Å), and is 7.6 Å thick, with its lowest 60% of atoms held. In rev-vdW-DF2 its surface energy is 14% above that of the lowest face that was tried, (111). In rev-vdW-DF2's tests of this slab with Cl, CO and an adatom, a finer k-mesh than the energies' moved an energy of adsorption by up to 0.01 eV (0.6%), a wider cell (where the site was the same) by 0.007 eV (0.4%), and more held layers by 0.02 eV (1.1%), where the percentages are of those energies' mean size.", "method": "Plane-wave PAW DFT in our DFT code. rev-vdW-DF2 made the structures and vibrations, from starts that learned potentials proposed, and r²SCAN+rVV10, optB88-vdW and RPBE are single points on those structures. optB88-vdW is close kin to rev-vdW-DF2, so their agreement shows little, and RPBE has no dispersion, so it binds large fragments too weakly. A star marks what is adsorbed. Each fragment is alone in its cell on a clean face, where a film that grows is crowded and rough. Energies are electronic, with no zero-point energy unless they say so. The slab is Rh80, with its lowest 48 atoms held, in a cell of 1.16 nm² by 25 Å, with a dipole correction. Its k-mesh is 2×2 shifted for structures and 3×3 for energies, which are extrapolated from a Gaussian smearing of 0.2 eV. Each energy had a search for lower electronic states. rev-vdW-DF2's also tested for a magnet, and the other methods have spin only where it found one. Wavenumbers are with the slab held still, so by the reduced mass the stretch of a bond to one of its atoms is too low, by up to about half where that atom is much the lighter. Reactants and products are each at their lowest found, and apart, from runs that aren't among those timed here. Atoms count as bonded within 1.22 times the sum of their covalent radii plus 0.1 Å, and hollows of different stacking aren't told apart.", "search": "The learned potential PET-MAD began 18 scans and 40 guesses with the bonds half made, and refined the lowest, which it also tried at 24 other places. Another learned potential climbed from 32 copies of the lowest tops. DFT tried 3 of the lowest paths, and a lower one may exist. Moves between sites and conformers are taken to be faster than the step. One calculator jumped between all these structures, which is the likely cause of any warning on its trajectory's energy.", "known_errors": ["Against 15 barriers of small molecules on Ru, Rh, Ir and NiAl, derived from measurements (three are those of functionals that match molecular beams, one of them RPBE), the mean absolute error was 0.41 eV (46% of the mean size) in rev-vdW-DF2, 0.50 (55%) in r²SCAN+rVV10, 0.35 (39%) in optB88-vdW and 0.16 (18%) in RPBE. On average rev-vdW-DF2 put the 7 from the gas 0.56 eV (77%) too low, the 5 splittings on the surface 0.29 eV (31%) too low and the 3 recombinations 0.28 eV (22%) too high. In rev-vdW-DF2, 29 differences between them of over 0.2 eV (0.87 on average) were 58% off, and 86% had the right sign. So rev-vdW-DF2 missed our pass mark (0.2 eV and 25%, with differences under 50% off and 85% right in sign). RPBE met it. Trends between faces are barely tested. No measured case had a halogen, a precursor or a large ligand, or was on Mo or a silicide.", "A random 162 steps were searched again on PET-MAD alone, about three times as hard and from another seed. In rev-vdW-DF2 its top was over 0.1 eV lower (about 14% of a typical barrier) in 24, and that much higher in 11. Only 10 of the lower ones were converged saddles that lead to the products, and those were at most 0.5 eV lower.", "As a test of the program alone, VASP made r²SCAN+rVV10 single points on the same structures for 1099 steps of smaller fragments without spin. Its barriers differed from our DFT code's by a mean 0.004 eV (0.6% of their mean size), and by at most 0.03."], "outcome": "The top is a saddle that was converged on DFT's forces, with a negative curvature along its mode. DFT relaxations from its two sides gave the structures before and after it. Those could stop at 0.05 eV/Å, so either may be a shelf and no true minimum.", "top_above_the_reactants_eV": {"rev-vdW-DF2": 0.06, "r²SCAN+rVV10": 0.05, "optB88-vdW": 0.1, "RPBE": 0.12, "range": "0.07 eV, of values near zero (0.05 eV without RPBE)"}, "reaction_energy_eV": {"rev-vdW-DF2": -0.78, "r²SCAN+rVV10": -0.84, "optB88-vdW": -0.76, "RPBE": -0.7, "range": "0.14 eV, 18% of their mean size (0.08 eV without RPBE)", "signs": "agree"}, "rates": {"about": "By transition-state theory, at kT/h over the highest in free energy of the top and the two sides, with no tunnelling, diffusion or count of equivalent paths. Where two fragments meet, a constant is per site, and is to be multiplied by both coverages. The adsorbate's atoms vibrate harmonically on a rigid slab, with imaginary modes and those under 50 cm⁻¹ raised to that, which understates the entropy of what is loosely bound.", "°C": [200, 300, 400], "forward": {"rev-vdW-DF2_zero_point_change_to_the_top_eV": -0.08, "rev-vdW-DF2_prefactor_over_the_top_at_300_°C_per_s": "5.7e+12", "log10_rate_constant_per_s": {"rev-vdW-DF2": [12.9, 12.9, 12.9], "r²SCAN+rVV10": [13.0, 13.0, 13.0], "optB88-vdW": [12.5, 12.6, 12.6], "RPBE": [12.2, 12.4, 12.5], "range": [0.8, 0.6, 0.5], "range_without_RPBE": [0.5, 0.4, 0.4]}}, "backward": {"rev-vdW-DF2_zero_point_change_to_the_top_eV": -0.01, "rev-vdW-DF2_prefactor_over_the_top_at_300_°C_per_s": "4.7e+12", "log10_rate_constant_per_s": {"rev-vdW-DF2": [3.7, 5.3, 6.4], "r²SCAN+rVV10": [3.2, 4.9, 6.0], "optB88-vdW": [3.6, 5.2, 6.3], "RPBE": [3.9, 5.5, 6.5], "range": [0.7, 0.6, 0.5], "range_without_RPBE": [0.5, 0.4, 0.4]}}}, "in_rev-vdW-DF2": {"apart": {"CH3CH2CH*": "C to 4 Rh; H to 2 Rh", "CH3CH2C*": "C to 4 Rh", "H*": "H to 2 Rh"}, "along_the_path": {"before": {"eV_against_the_top_on_the_structures_mesh": -0.04, "parting_C1–H2_Å": 1.24, "bonded": "C to 2 Rh; H to 2 Rh"}, "top": {"eV_against_the_top_on_the_structures_mesh": 0.0, "parting_C1–H2_Å": 1.45, "bonded": "C to 4 Rh; H to 2 Rh"}, "after": {"eV_against_the_top_on_the_structures_mesh": -0.86, "parting_C1–H2_Å": 4.0, "bonded": "C to 4 Rh; H to 2 Rh"}}, "at_the_top": {"bonds_to_the_slab_Å": {"C1–Rh(s)": [2.07, 2.07, 2.34, 2.34], "H2–Rh(s)": [1.79, 1.8]}, "own_bonds_Å": {"C1–C3": 1.53, "C3–H4": 1.1, "C3–H5": 1.1, "C3–C6": 1.53, "C6–H7": 1.1, "C6–H8": 1.1, "C6–H9": 1.1}, "bader_charge_e": -0.28, "bader_charges_e": {"C1": -0.37, "H2": -0.03, "C3": 0.06, "H4": 0.02, "H5": 0.02, "C6": 0.02, "H7": 0.01, "H8": -0.0, "H9": -0.0}, "work_function_eV": {"clean": 5.37, "with_it": 4.95}, "d_band_centre_of_the_bonded_atoms_when_clean_eV": -1.69, "largest_move_of_a_slab_atom_Å": 0.07, "wavenumbers_cm-1": "481i 35 118 128 185 240 358 408 454 746 874 907 1018 1027 1041 1230 1268 1351 1360 1401 1427 1428 2904 2919 2935 2981 3007", "structure_Å": "C1 0.00 0.00 1.18; H2 0.00 -1.45 1.22; C3 0.00 0.15 2.70; H4 -0.87 -0.38 3.11; H5 0.89 -0.36 3.10; C6 -0.02 1.61 3.17; H7 -0.02 1.65 4.27; H8 0.86 2.16 2.81; H9 -0.92 2.13 2.81; Rh(s) 1.36 -1.54 0.05; Rh(s) 1.33 1.13 0.06; Rh(s) -1.36 -1.54 0.05; Rh(s) -1.33 1.13 0.06"}}, "run_times": ["a search for a fragment's poses with the learned potential PET-MAD (89 atoms): 765 s on 16 vCPUs (Intel Xeon).", "a search for a step's saddles with the learned potential PET-MAD (89 atoms): 991 s on 16 vCPUs (AMD EPYC).", "rev-vdW-DF2 search for a saddle and its ends in our DFT code, with the learned potential PET-MAD choosing the steps, 2 runs (89 atoms): 438 to 1,442 s each on 16 vCPUs (AMD EPYC, Intel Xeon).", "rev-vdW-DF2 relaxation of a slab in our DFT code (80 atoms): 67 s on 16 vCPUs (Intel Xeon).", "rev-vdW-DF2 single point on a slab in our DFT code, with a search for lower electronic states, 3 runs (80 to 89 atoms): 36 to 837 s each on 16 vCPUs (AMD EPYC).", "r²SCAN+rVV10 single point on a slab in our DFT code, with a search for lower electronic states, 2 runs (80 to 89 atoms): 157 to 257 s each on 16 vCPUs (AMD EPYC).", "optB88-vdW single point on a slab in our DFT code, with a search for lower electronic states, 2 runs (80 to 89 atoms): 129 to 157 s each on 16 vCPUs (Intel Xeon).", "RPBE single point on a slab in our DFT code, with a search for lower electronic states, 2 runs (80 to 89 atoms): 98 to 153 s each on 16 vCPUs (AMD EPYC, Intel Xeon).", "searches for saddles and their ends with a learned potential, and not DFT (89 atoms): 22 s on one shared H100.", "rev-vdW-DF2 force constants of an adsorbate by finite differences in our DFT code, 2 runs (89 atoms): 976 to 1,212 s each on 16 vCPUs (AMD EPYC, Intel Xeon)."]}